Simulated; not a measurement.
{"formula": "Pt6CuIn", "space_group": "P4/mmm", "property": "optical response and colour of a metal", "method": {"name": "r²SCAN", "program": "dft", "known_error": "In our tests on 21 metals, its reflectance near 633 nm missed the measured one by 4 percentage points in the median, but by 19 to 28 in copper, TiN and AuAl₂, and in an earlier test by 38 in VN."}, "notes": ["The spectrum is that of independent particles, without local fields or spin–orbit coupling. The free electrons' damping isn't calculated, but taken as 0.1 eV. The transitions between bands are smeared by 0.1 eV, and their lifetimes, which would smooth peaks and dips, are left out.", "A reflectance is a flat surface's at normal incidence, and the colour is that of its mirror reflection in daylight. They and ε are means over polarisations. The film is free-standing and has that mean ε, and the sunlight is AM1.5G. The sphere is far smaller than the wavelength, and a value for a range is a mean over photon energy.", "The lowest plasmon is taken as the first energy at which ε₁ rises through zero with an ε₂ under 2, or under 5 if that zero is sharp. The strongest peak of energy loss can lie far higher. Over 8 eV ε₁ often grazes zero, so the plasmon can be many eV wide, and another zero could have counted. Its energy hasn't been tested against measurement."], "values": {"unscreened_plasma_energy_of_free_electrons_eV": 5.75, "polarisation_of_plasmon_and_onset": "none, as they are those of the mean ε", "lowest_plasmon_eV": 23.81, "interband_onset_eV": null, "reflectance_percent": {"450 nm": 61, "550 nm": 64, "633 nm": 66, "650 nm": 66}, "permittivity_at_633_nm": {"ε1": -11, "ε2": 23}, "interband_ε2": {"0.5 eV": 73, "0.75 eV": 58, "1 eV": 43, "1.25 eV": 35, "1.5 eV": 28, "2 eV": 22, "3 eV": 12, "5 eV": 5.2}, "plasmonic_quality_−ε1/ε2_at_633_nm": 0.46, "colour_CIELAB": {"L*": 84, "a*": 1, "b*": 3, "C*": 3}, "sunlight_absorbed_by_an_opaque_piece_percent": 30, "daylight_through_a_10_nm_film_percent": 21, "width_of_hyperbolic_range_eV": 0.0, "absorption_of_a_small_sphere_in_water_um2_per_um3": {"400 to 700 nm": 15, "700 to 1350 nm": 3.7}, "mean_interband_ε2_from_800_to_2500_nm": 45}, "structure": {"cell": {"a": 3.947, "c": 7.863}, "sites": [["Pt", "1a", 0, 0, 0], ["Pt", "1b", 0, 0, 0.5], ["Pt", "4i", 0, 0.5, 0.2394], ["Cu", "1c", 0.5, 0.5, 0], ["In", "1d", 0.5, 0.5, 0.5]], "relaxed_in": "r²SCAN", "starting_structure": "a calculated one from the Alexandria database"}, "ground_state": {"method": "r²SCAN", "program": "dft", "energy_above_hull_meV_per_atom": 27, "magnetic_order": "none"}, "notes_on_the_results": {"notes": ["The free electrons' plasma energy is 5.75 eV (5.8 across c and 5.7 along c). The mean ε₁ first rises through zero at 5.42 eV, but with an ε₂ of 4.9 that is too damped to count as a plasmon. With such a loss a zero counts only if its width is under a fifth of its energy, and this one's width is 3.19 eV. The lowest zero that is sharp, or has little loss, is the plasmon at 23.81 eV.", "The mean ε₂ of the transitions between bands is already over 1 at 0.3 eV, the lowest energy that is looked at, so no onset is given. A clear window, in which it stays under 1 just above the plasmon, is looked for only where the plasmon lies under 5 eV.", "At 633 nm, depending on the polarisation, it reflects 67% across c and 64% along c, a contrast of 3 points.", "Between 0.5 and 5 eV, a small sphere of it in water absorbs with its most prominent peak at 4.60 eV, where its cross-section for each volume is 85 μm² per μm³ and ε is −2.1 + 5.3i. The sphere's plasmon needs ε₁ near −3.5 and a small ε₂.", "From 5.39 eV to 5.45 eV, ε₁ is negative for one polarisation and positive for another. But to count as hyperbolic it has to be larger in size than ε₂ in both, and no such range is 0.05 eV wide. Within that stretch it comes nearest at 5.43 eV, where ε is 0.10 + 4.9i across c and −0.10 + 4.8i along c."]}, "run_times": {"this_property": ["r²SCAN single point with independent-particle optics (8 atoms, 486 k-points, 140 bands, k·p interpolation between the k-points): 1.7 min on 4 vCPUs (AMD EPYC)."]}}